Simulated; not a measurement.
{"formula": "Li2LaNpO6", "space_group": "R-3", "property": "spin–orbit splittings at the band edges", "method": {"name": "r²SCAN with spin–orbit coupling", "program": "dft", "known_error": "In our tests on 11 semiconductors with no atom heavier than tellurium, r²SCAN's split-off energies were typically 5% under the measured ones (in Carrier and Wei, arXiv:cond-mat/0403409), while its gaps are usually too narrow, and its spin splittings have had only one test against measurement (Sakano et al., arXiv:1205.3005)."}, "notes": ["The bands, and so the gap, were made self-consistent with spin–orbit coupling, with no atom moved.", "The crystal has an inversion, which with time reversal keeps every level twofold, so no band's spins are split.", "Coordinates of k are in the reciprocal axes of the conventional cell.", "The remaining notes are on the crystal's structure and ground state.", "Where empty 5f levels set the gap, that in r²SCAN can be far narrower than a hybrid functional's, and we haven't tested it against measurement.", "With spin–orbit coupling a gap in r²SCAN is usually too narrow, so it needn't be nearer the real one than the gap without."], "structure": {"cell": {"a": 5.33, "c": 16.504}, "sites": [["Li", "6c", 0, 0, 0.1965], ["La", "3a", 0, 0, 0], ["Np", "3b", 0, 0, 0.5], ["O", "18f", 0.0156, 0.3579, 0.2346]], "relaxed_in": "r²SCAN", "starting_structure": "a calculated one from the Alexandria database"}, "values": {"r²SCAN_gap_without_the_coupling_eV": 1.45, "r²SCAN_gap_with_the_coupling_eV": 1.14, "valence_top_at": "near k = (0.1, 0.16, 0.14)", "conduction_bottom_at": "zone-boundary point k = (0, 0, 1.5)", "valence_spin_splitting_meV": 0, "valence_spin_splitting_coefficient_α_eV_Å": 0, "conduction_spin_splitting_meV": 0, "conduction_spin_splitting_coefficient_α_eV_Å": 0}, "ground_state": {"method": "r²SCAN", "program": "dft", "energy_above_hull_meV_per_atom": 50, "magnetic_order": "none"}, "notes_on_the_results": {"notes": ["Without the coupling, neither edge is a threefold level that lies clear of the other bands, so no split-off energy is given."]}, "run_times": {"this_property": ["r²SCAN+SOC single point with band energies (10 atoms, 81 k-points, with a search for the band edges over many further k-points): 1.8 min on 16 vCPUs (Intel Xeon)."]}}